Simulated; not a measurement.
{"formula": "RbAgPaSe3", "space_group": "Cmcm", "property": "orbital make-up of the electronic states", "method": {"name": "r²SCAN+rVV10, with Löwdin's projections of the states", "program": "our DFT code", "known_error": "In our tests on 61 crystals, our DFT code and VASP agreed within 0.05 eV on a centre and 1 point on a share nine times in ten, but another choice of orbitals often changes a share by 10 to 60% of itself, and typically moves a centre by 0.1 eV, or by 0.3 for an early metal's d and 0.7 for a metal's p."}, "notes": ["Our DFT code projects the states on free atoms' orbitals, made orthogonal by Löwdin's method, and our own script averages over energy, so counts and shares are approximate.", "A shell's centre is the mean energy of the middle 80% of its filled states, over all its element's atoms, and its marks are the means around their 10% and 90% points. Its count includes its share of the bonds, so a formally empty shell has one too.", "Energies are from the valence-band top, and states are counted down to −12 eV, or −17 for Rb 4p, Pa 6d and Se 4p. A shell may have gaps between its marks, so its centre is a mean and needn't be a level. Weight in a distant band can pull a mark far out, and the centre too.", "In reality the 5f states of Pa are much changed by spin–orbit coupling and by correlation, which are left out, so their figures are only a rough guide.", "The shares of the highest filled and the lowest empty state are means over any states that are degenerate with them. Those within 0.3 eV can differ, since a flatter band nearby can outweigh that state.", "The rest of the states lies in shells that aren't named, such as most elements' outer s, or in no orbital, as between the atoms. Most metals' empty p shells aren't projected on, so their neighbours' counts and shares take in part of that weight.", "The d shell of Pa is wide enough to take in part of the neighbours' states, so its weight in the filled states can be too high.", "These states are calculated without spin–orbit coupling, which would split Rb 4p and Se 4p.", "The remaining notes are on the crystal's structure and ground state.", "Few compounds of Pa have been made, so a missing competing phase is likelier than usual.", "A partly filled 5f shell has several states in r²SCAN, and a calculation can end in one that is up to 0.1 eV per atom above the lowest, with another gap and another ranking of the magnetic orders.", "r²SCAN puts the filled 5f levels of protactinium too high and the empty ones too low, so the real gap may be much wider than r²SCAN's.", "With spin–orbit coupling a gap in r²SCAN+rVV10 is usually too narrow, so it needn't be nearer the real one than the gap without.", "r²SCAN+rVV10 can choose the wrong magnetic order, or give one to a crystal that really has none."], "caution": "The crystal's structure or ground state is in some doubt; see the notes after the results.", "structure": {"cell": {"a": 4.27, "b": 14.798, "c": 10.933}, "sites": [["Rb", "4c", 0, 0.2539, 0.25], ["Ag", "4c", 0, 0.5414, 0.25], ["Pa", "4a", 0, 0, 0], ["Se", "4c", 0, 0.9344, 0.25], ["Se", "8f", 0, 0.3716, 0.543]], "relaxed_in": "r²SCAN+rVV10", "starting_structure": "a calculated one from the Open Quantum Materials Database"}, "values": {"filled_shells": {"Rb 4p": {"electrons_per_atom": 6.0, "centre_eV": -11.74, "lower_mark_eV": -11.9, "upper_mark_eV": -11.7}, "Ag 4d": {"electrons_per_atom": 9.7, "centre_eV": -4.88, "lower_mark_eV": -5.5, "upper_mark_eV": -2.7}, "Pa 6d": {"electrons_per_atom": 2.5, "centre_eV": null, "lower_mark_eV": null, "upper_mark_eV": -2.4}, "Pa 5f": {"electrons_per_atom": 1.9, "centre_eV": -0.97, "lower_mark_eV": -3.0, "upper_mark_eV": 0.0}, "Se 4p": {"electrons_per_atom": 4.6, "centre_eV": -3.15, "lower_mark_eV": -5.2, "upper_mark_eV": -1.8}}, "shares_within_0.3_eV_of_the_valence_band_top_percent": {"Pa 5f": 98, "Se 4p": 1, "Ag 4d": 1}, "shares_within_0.3_eV_of_the_conduction_band_bottom_percent": {"Pa 5f": 83, "Pa 6d": 7, "Se 4p": 5, "the rest": 5}, "shares_of_the_highest_filled_state_percent": {"Pa 5f": 98, "Se 4p": 1, "Ag 4d": 1}, "shares_of_the_lowest_empty_state_percent": {"Pa 5f": 79, "Pa 6d": 14, "Se 4p": 3, "Ag 4d": 1, "the rest": 4}}, "ground_state": {"method": "r²SCAN+rVV10", "program": "our DFT code", "energy_above_hull_meV_per_atom": 0, "magnetic_order": "antiferromagnetic"}, "notes_on_the_results": {"notes": ["Part of Pa 6d lies far down, among the s bands, which pull its lower mark down to −13.3 eV, and can pull its centre too, which comes out at −4.78 eV, so neither is given as a value.", "The highest energy at which Rb 4p holds most of the states is −11.55 eV, and the next band begins 5.75 eV above that.", "The remaining notes are on the crystal's structure and ground state.", "The ground state's moments on protactinium are the spins alone, without the orbital moments that spin–orbit coupling brings. The real moments on protactinium, and their order, may be quite different, or they may vanish.", "The ground state's band edges weren't searched for again with spin–orbit coupling, so its gap with that may be too wide."]}, "run_times": {"this_property": ["Our DFT code, r²SCAN+rVV10 single point with density of states (24 atoms, 48 k-points, 280-point k-mesh for the density of states, spin-polarised): 3.6 min on 16 vCPUs (Intel Xeon)."]}}